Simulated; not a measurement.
{"material": "amorphous Al₅₉Y₂₉Hf₁₂ oxide", "nominal_atomic_percent": {"Al": 23.05, "Hf": 4.69, "O": 60.94, "Y": 11.33}, "how_its_cells_were_made": "The learned potential PET-MAD-S 1.6 cooled 6 melts of about 100 atoms (starting temperature 3600 to 4100 K) at 78 to 90 K/ps, with its pressure corrected to DFT's, to 45% of their starting temperature, and then to 300 K in a few ps. VASP, in r²SCAN+rVV10 without spin, then relaxed each glass's atoms and volume at 0 K. Springs kept the hot anions from pairing. So fast a quench leaves more disorder than a real glass has, and the composition may really crystallise or unmix.", "cell": "Number 4 of 6. One cell's values scatter about the glass's.", "atoms_in_the_cell": {"Al": 23, "Hf": 5, "O": 61, "Y": 11}, "structure": {"method": "A learned potential's quench, last relaxed in r²SCAN+rVV10 by our DFT code.", "cubic_cell_side_angstrom": 10.49, "positions_angstrom": {"Al": [[7.03, 3.99, 6.36], [2.87, 4.98, 5.7], [6.17, 9.0, 6.41], [5.14, 4.27, 4.47], [5.93, 10.13, 1.68], [5.43, 4.27, 9.25], [3.07, 9.44, 8.58], [7.18, 0.98, 6.51], [8.42, 7.9, 2.89], [9.5, 1.94, 5.66], [3.55, 8.69, 1.23], [10.25, 4.92, 5.94], [7.95, 6.4, 5.46], [5.63, 7.53, 3.68], [8.1, 1.12, 3.24], [0.6, 6.95, 4.2], [2.19, 4.14, 8.34], [3.36, 5.71, 0.25], [7.28, 2.05, 9.86], [5.06, 1.9, 2.79], [0.79, 9.33, 10.08], [2.18, 4.47, 2.6], [8.59, 9.84, 0.6]], "Hf": [[1.97, 2.24, 4.65], [1.34, 6.8, 7.82], [6.0, 10.09, 9.15], [0.14, 1.24, 8.85], [0.64, 9.77, 2.8]], "O": [[7.46, 8.83, 9.86], [1.02, 0.84, 0.34], [6.42, 0.76, 3.02], [4.69, 1.12, 1.25], [5.62, 3.53, 2.95], [3.26, 6.99, 1.38], [1.69, 8.55, 4.41], [0.41, 4.86, 7.7], [6.4, 1.52, 8.39], [9.52, 6.01, 4.63], [6.94, 4.97, 4.8], [8.55, 6.54, 1.79], [5.14, 9.12, 0.33], [8.3, 0.82, 4.96], [4.47, 5.69, 5.3], [7.5, 9.01, 1.85], [8.2, 6.37, 9.53], [0.05, 3.28, 5.27], [5.6, 0.24, 6.01], [2.54, 9.77, 2.27], [3.94, 3.35, 8.95], [6.2, 4.73, 7.75], [5.14, 8.72, 7.97], [7.35, 7.63, 4.23], [8.53, 2.78, 2.83], [2.68, 8.22, 7.33], [1.96, 5.59, 9.63], [4.94, 8.92, 2.75], [0.3, 7.66, 9.33], [9.95, 8.31, 3.59], [9.28, 0.39, 2.07], [0.57, 0.72, 4.29], [7.49, 9.89, 7.36], [3.7, 1.52, 3.83], [1.35, 2.88, 2.69], [5.54, 3.08, 5.76], [7.13, 0.59, 0.34], [10.22, 1.0, 6.92], [1.35, 5.9, 5.53], [3.08, 4.12, 4.1], [10.37, 7.81, 6.75], [7.1, 7.39, 6.73], [3.02, 5.51, 7.43], [2.56, 3.3, 6.44], [10.42, 8.77, 1.11], [5.02, 8.21, 5.26], [9.85, 4.43, 0.48], [1.1, 5.89, 2.76], [9.01, 2.26, 9.62], [8.07, 2.56, 6.65], [1.44, 2.72, 9.08], [5.92, 6.3, 2.45], [3.1, 4.17, 1.12], [8.56, 5.09, 6.7], [4.0, 0.44, 8.89], [6.75, 3.66, 10.26], [9.6, 10.07, 9.6], [2.65, 0.62, 5.98], [4.91, 5.87, 9.82], [2.57, 8.92, 10.21], [1.37, 10.13, 8.42]], "Y": [[10.18, 2.5, 1.37], [0.9, 9.71, 6.21], [7.55, 4.7, 2.63], [4.92, 6.61, 7.26], [3.02, 1.95, 0.13], [0.1, 6.42, 0.77], [8.88, 4.49, 8.93], [8.74, 8.11, 8.26], [6.61, 7.11, 0.44], [3.67, 9.8, 4.39], [4.22, 1.84, 7.08]]}}, "density": {"method": "The volume that VASP's r²SCAN+rVV10 gave after the learned potential's quench.", "known_error": "It was 4% from the measured density (root mean square) in 45 oxide glasses and dense films.", "g_per_cm3": 4.99}, "thermal_conductivity": {"method": "Calculated by the harmonic theory of Allen and Feldman, in r²SCAN+rVV10 without spin, by our plane-wave PAW DFT code. That relaxed the cell's atoms again at its volume, to 0.003 eV/Å, and found its force constants by perturbation theory, at 500 eV and Γ. They were interpolated to 4×4×4 wavevectors, with the long-ranged forces of the Born charges. A mode's diffusivity sums its couplings to the others by the heat flux, and we gave that sum's delta function a Gaussian's standard deviation of 1.3 meV, which is four spacings of the lower half of the modes. The modes have Bose–Einstein statistics, and the structure is frozen at every temperature. Anharmonicity, the long free paths of sound waves, any electrons' heat and a film's interfaces are left out.", "known_error": "It usually reads low, and it failed its check on films. For about 55 bulk oxide glasses at room temperature, it gave a median 0.8 of the measured value, and 0.65 to 1.1 for eight in ten. About a quarter of those were measured as diffusivities, which we multiplied by our own heat capacities. For 19 oxide and nitride films the median was 0.8 too, but that range was 0.5 to 1.6, and it predicted the changes between one laboratory's films no better than assuming none. In–Zn and In–Ga–Zn oxides read 0.45 to 0.75, and no oxide of Hf or Zr could be checked. Other temperatures are nearly unchecked, and the cold values can be much lower still, as Si₃N₄'s was at 100 K.", "at_300_k_w_per_m_k": 1.04, "along_x_y_and_z_at_300_k_w_per_m_k": [1.05, 1.08, 0.98], "by_temperature_w_per_m_k": {"100 K": 0.422, "150 K": 0.64, "200 K": 0.813, "250 K": 0.942, "300 K": 1.04, "400 K": 1.16, "500 K": 1.23, "600 K": 1.27}}, "dielectric_response": {"method": "Perturbation theory in r²SCAN+rVV10 by our DFT code, on a shifted 2×2×2 mesh, with the ions' part from the harmonic modes at Γ. One soft mode can dominate that part in a cell.", "known_error": "These weren't themselves checked against measurements. In 356 oxide cells both constants were a median 2% above those of a method in VASP, whose static constant erred by about 25% against measured oxides. That one was 1.6 to 1.8 times too high for five of nine films with much La or Zr, and only 0.4 to 0.6 of the four highest measured constants, those of Nb₂O₅, SrTa₂O₆, LaLuO₃ and a bismuth borate.", "electronic_dielectric_constant": 3.45, "static_dielectric_constant": 15.1, "mean_born_charges_e": {"Al": 2.85, "Hf": 4.58, "O": -2.12, "Y": 3.7}}, "run_times": ["r²SCAN+rVV10 relaxation, perturbation theory with a field and Allen–Feldman sums in our DFT code (100 atoms): 476 s on 16 vCPUs (AMD EPYC)."]}